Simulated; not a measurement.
{"formula": "La3Mn2Ge7", "space_group": "Cmmm", "property": "altermagnetism and spin splitting", "method": {"name": "r²SCAN", "program": "dft", "known_error": "Its classing of a given order agreed with a second analysis for all 137 antiferromagnets in our tests, so it is as sure as the calculated order and structure."}, "notes": ["The remaining notes are on the crystal's structure and ground state.", "A non-collinear magnetic order, of which none was calculated, may be lower.", "r²SCAN can give a metal moments that are too large, or that the real one lacks, and can choose the wrong order."], "structure": {"cell": {"a": 4.381, "b": 26.177, "c": 4.481}, "sites": [["La", "2a", 0, 0, 0], ["La", "4j", 0, 0.3165, 0.5], ["Mn", "4i", 0, 0.1276, 0], ["Ge", "2c", 0.5, 0, 0.5], ["Ge", "4i", 0, 0.2231, 0], ["Ge", "4i", 0, 0.4138, 0], ["Ge", "4j", 0, 0.0879, 0.5]], "relaxed_in": "r²SCAN", "starting_structure": "a calculated one from the Alexandria database"}, "values": {"is_altermagnet": false, "largest_spin_moment_within_a_sphere_μB": 3.17}, "ground_state": {"method": "r²SCAN", "program": "dft", "energy_above_hull_meV_per_atom": 91, "magnetic_order": "antiferromagnetic"}, "notes_on_the_results": {"notes": ["In the calculated order, spins are parallel out to 4.38 Å, and opposed in all of the Mn–Mn pairs at 4.48 Å and in all at 6.27 Å. The real crystal's pattern can be another.", "It isn't an altermagnet, since a translation takes one spin's atoms to the other's, which makes the two spins' bands the same at every k-point. None of the orders that were searched is one."]}}